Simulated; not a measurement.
{"formula": "Pb6MoO6(BO3)2", "space_group": "Cmcm", "property": "refractive index and optical absorption", "method": {"name": "r²SCAN+rVV10 by independent particles, moved to HSE06's gap, without excitons, local fields, phonons or spin–orbit coupling", "program": "dft", "known_error": "In our tests on 54 crystals with direct gaps over 1.2 eV, it missed the refractive index measured below the gap by 3% on average, while Abbe numbers were about a quarter too high, and absorption near the edge was often only half the measured."}, "notes": ["If p, d or f levels of Pb form a band edge, spin–orbit coupling mixes them, which can brighten a weak or forbidden transition, though not one that parity forbids, and can shrink the spread between polarisations.", "The onsets share the error of HSE06's gap. In our tests on 25 oxides of early transition metals to which it gave 2 to 4 eV, HSE06 missed the measured gap, mostly an edge of absorption, by 0.4 eV on average, and was usually too wide.", "Coordinates of k are in the reciprocal axes of the conventional cell.", "The remaining notes are on the crystal's structure and ground state.", "The gap in r²SCAN+rVV10 is typically 20 to 30% too narrow, by our tests."], "caution": "Some of these results are doubtful; see the notes after them.", "structure": {"cell": {"a": 18.364, "b": 6.279, "c": 11.717}, "sites": [["Pb", "8g", 0.2074, 0.2017, 0.25], ["Pb", "16h", 0.1042, 0.2621, 0.5918], ["Mo", "4c", 0, 0.2295, 0.25], ["B", "8e", 0.2466, 0, 0], ["O", "8e", 0.1709, 0, 0], ["O", "8f", 0, 0.0684, 0.1264], ["O", "8g", 0.0774, 0.4008, 0.25], ["O", "8g", 0.1465, 0.8728, 0.25], ["O", "16h", 0.2164, 0.4428, 0.5971]], "relaxed_in": "r²SCAN+rVV10", "starting_structure": "a calculated one from the Materials Project"}, "values": {"refractive_index_at_long_wavelengths": 2.18, "electronic_permittivity": 4.75, "refractive_index_at_589_nm": 2.27, "refractive_index_at_589_nm_by_polarisation": {"along a": 2.28, "along b": 2.26, "along c": 2.26}, "birefringence_at_long_wavelengths": 0.02, "birefringence_at_589_nm": 0.025, "abbe_number": 18, "onset_of_direct_absorption_at_1_per_μm_eV": 3.56, "onset_above_band_gap_eV": 0.56, "onset_of_direct_absorption_at_10_per_μm_eV": 3.97, "direct_absorption_at_589_nm_per_μm": 0, "efficiency_of_an_ideal_solar_cell_0.5_μm_thick_by_direct_absorption_percent": 0.9}, "ground_state": {"method": "r²SCAN+rVV10", "program": "dft", "energy_above_hull_meV_per_atom": 0, "magnetic_order": "none"}, "notes_on_the_results": {"notes": ["Every transition is moved up by 0.61 eV, which makes the least direct gap 3.00 eV, as in HSE06. That is also its band gap.", "The transition across r²SCAN+rVV10's least direct gap, at the zone-boundary point k = (1, 0, 0), is forbidden or nearly so: its Kane energy 2|p|²/m is under 0.01 eV. The first transition at that point whose mean Kane energy is 1 eV or more lies 0.84 eV higher.", "Direct absorption that is under 1 per μm, but can still matter in a thick piece, begins at the least direct gap of 3.00 eV.", "Some polarisation reaches 1 per μm at 3.51 eV, and at 3.74 eV all of them do, a spread of 0.23 eV. By axis, it is first reached at 3.51 eV along a, 3.72 eV along b and 3.74 eV along c.", "Up to 10 eV, the mean ε₂, smoothed by 0.1 eV, has a peak of 6.0 at 7.3 eV.", "Sunlight (AM1.5G) offers 1.9 mA/cm² above the band gap of 3.00 eV, of which a film 500 nm thick on a mirror, with no reflection at its front, absorbs 0.4. With only the radiative loss of a perfect absorber with that gap, a film's efficiency would be 0.9%.", "Spin–orbit coupling, which is left out, narrows the least direct gap by 0.09 eV, and may move the onsets by as much."]}, "run_times": {"this_property": ["HSE06 single point with band energies (42 atoms, 12 k-points, bands at 3 k-points): 64 s on 32 vCPUs (Intel Xeon).", "r²SCAN+rVV10 single point with independent-particle optics (42 atoms, 45 k-points, 324 bands, k·p interpolation between the k-points): 1.8 min on 16 vCPUs (Intel Xeon).", "r²SCAN+rVV10 single point with independent-particle optics (42 atoms, 45 k-points, 1 k-point for the optics, 72 empty bands): 25 s on 16 vCPUs (AMD EPYC).", "Together these used 70 vCPU-minutes."]}}